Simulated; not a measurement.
{"formula": "Cr2PtN", "space_group": "Pmmn", "property": "relaxed structure and formation energy", "method": {"name": "r²SCAN", "program": "dft", "known_error": "On magnetic metals in our tests, it missed measured formation enthalpies by 0.08 eV per atom and volumes by 2% on average. Its competing phases and elements may have used any of our builds. Put on one zero, their energies agreed within 0.13 meV per atom in nine of ten, but about one magnetic run in fifty ended in another state."}, "notes": ["A learned potential took the relaxation's first steps, and DFT finished it. No distortion of lower symmetry was looked for, except any that an order of spins or orbitals brings, so the crystal may be unstable against one.", "The values with spin–orbit coupling rest on a further run, with no atom moved and the spins started along c. All the others leave it out.", "The hull is built from a list of measured and predicted phases of these elements, in the same method. Most of those were relaxed by a learned potential and then loosely by DFT, which in a few left the potential's cell as it was.", "In our tests the cohesive energies of 22 transition metals missed by 0.4 eV per atom on average, and a compound carries its elements' errors in proportion.", "The states at the Fermi level are averaged over about 0.1 eV.", "A label such as Cr1 counts that element's sites, in the structure's order.", "Our list of phases has no other structure of this formula, so none was compared.", "r²SCAN can give a metal moments that are too large, or that the real one lacks, and can choose the wrong order."], "structure": {"origin_choice": 2, "cell": {"a": 2.827, "b": 4.028, "c": 8.235}, "sites": [["Cr", "2a", 0.25, 0.25, 0.0939], ["Cr", "2a", 0.25, 0.25, 0.7465], ["Pt", "2a", 0.25, 0.25, 0.4105], ["N", "2b", 0.25, 0.75, 0.0809]], "relaxed_in": "r²SCAN", "before_relaxation": {"source": "a calculated one from the Alexandria database", "space_group": "P2_1/m", "cell": {"a": 2.775, "b": 3.918, "c": 8.203, "beta": 90.55}, "sites": [["Cr", "2e", 0.2059, 0.25, 0.089], ["Cr", "2e", 0.2455, 0.25, 0.7483], ["Pt", "2e", 0.2448, 0.25, 0.4097], ["N", "2e", 0.7413, 0.25, 0.9088]]}}, "values": {"formation_energy_eV_per_atom": -0.496, "energy_above_hull_meV_per_atom": 174, "cohesive_energy_eV_per_atom": 4.86, "band_gap_eV": 0.0, "states_at_fermi_level_per_eV_per_atom": 0.37, "unenhanced_sommerfeld_coefficient_mJ_per_K2_per_mol_of_atoms": 0.88, "density_g_per_cm3": 11.09, "volume_Å3_per_atom": 11.72, "magnetic_order": "antiferromagnetic", "kind_of_order_is_decided_in_this_method": true, "net_moment_μB_per_formula_unit": 0.0, "formation_energy_with_spin_orbit_eV_per_atom": -0.488, "band_gap_with_spin_orbit_eV": 0.0, "states_at_fermi_level_with_spin_orbit_per_eV_per_atom": 0.38, "dimensions_of_bonding": 3, "is_polar": false, "nearest_neighbours_Å": {"Cr–N": 2.0, "Cr–Pt": 2.61}, "neighbours": {"Cr1": "4 N at 2.02 Å, 1 Pt at 2.61 Å and 11 Cr at 2.79 to 2.91 Å", "Cr2": "2 N at 2.00 Å (90° apart), 5 Pt (1 at 2.77 and 4 at 2.78 Å) and 7 Cr (4 at 2.79, 2 at 2.83 and 1 at 2.86 Å)", "Pt": "6 Cr (1 at 2.61, 1 at 2.77 and 4 at 2.78 Å) and 6 Pt (2 at 2.83 and 4 at 2.87 Å) [cuboctahedron]", "N": "6 Cr (2 at 2.00 and 4 at 2.02 Å) [NCr₆ octahedron]"}, "lowest_mixture_of_other_formulas": [{"formula": "CrN", "space_group": "Fm-3m", "share_of_atoms": 0.5, "formation_energy_eV_per_atom": -0.862, "structure_is_from": "the Materials Project"}, {"formula": "CrPt", "space_group": "P4/mmm", "share_of_atoms": 0.5, "formation_energy_eV_per_atom": -0.477, "structure_is_from": "the Materials Project"}], "energy_above_that_mixture_meV_per_atom": 174}, "notes_on_the_results": {"notes": ["The crystal's relaxation began in space group P2_1/m with 8 atoms in the primitive cell, and ended within 0.03 Å of the higher symmetry of space group Pmmn.", "Through its 4 N, Cr1 shares edges with 5 Cr, and corners with 10 Cr (Cr–N–Cr 88 to 180°). Through its 2 N, Cr2 shares an edge with 1 Cr, and corners with 8 Cr (Cr–N–Cr 88 to 180°). That count leaves out Pt.", "The formation energy is relative to antiferromagnetic bcc Cr, fcc Pt and N₂ molecules."]}, "run_times": {"relaxation_and_ground_state": ["The learned potential PET-OMat, first guess at the structure, which DFT may not use (8 atoms): 7 s on 4 vCPUs (AMD EPYC).", "r²SCAN single point, 14 runs (8 atoms): from 9 s (480 k-points, light settings) to 35 s (480 k-points, spin-polarised, light settings) on 4 vCPUs (AMD EPYC), summing to 3.9 min.", "r²SCAN single point, 21 runs (spin-polarised): from 11 s (16 atoms, 240 k-points, light settings) to 21 s (16 atoms, 432 k-points) on 16 vCPUs, summing to 5.7 min.", "r²SCAN relaxation, with its SCF unconverged (8 atoms, 420 k-points, spin-polarised): 63 s on 16 vCPUs (AMD EPYC).", "r²SCAN relaxation (8 atoms, 420 k-points, spin-polarised, 11 steps): 9.4 min on 16 vCPUs (AMD EPYC).", "r²SCAN relaxation, 16 runs: from 15 s (8 atoms, 420 k-points, 10 steps) to 79 s (16 atoms, 224 k-points, spin-polarised, 7 steps) on 16 vCPUs, summing to 11 min.", "r²SCAN single point with band energies (16 atoms, 432 k-points, bands at 230 k-points, spin-polarised): 49 s on 16 vCPUs (AMD EPYC).", "r²SCAN single point with density of states (16 atoms, 100 k-points, 800-point k-mesh for the density of states, spin-polarised): 29 s on 16 vCPUs (AMD EPYC).", "r²SCAN+SOC single point with density of states (16 atoms, 100 k-points, 800-point k-mesh for the density of states): 57 s on 16 vCPUs (AMD EPYC).", "Together these used 8.0 vCPU-hours."]}}